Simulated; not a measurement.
{"formula": "SiSe2", "space_group": "I-42d", "property": "point defect", "of": {"defect": "Si on Se's site"}, "method": {"name": "DD-RSH-CAM supercell at one k-point, with the atoms held where r²SCAN+rVV10 left them after a search in PBEsol, and corrected for its size", "program": "VASP 6.6.1, with our DFT code for the band gap and the permittivities, and pydefect 0.10.1 for the correction"}, "notes": ["Charges from +2 to −2 were calculated, in a supercell of 48 atoms whose images lie 11.6 Å apart. There, at one mean-value k-point, away from Γ, VASP relaxed 16 defect structures with PBEsol, and then, with r²SCAN+rVV10, the best at each charge that the defect held. A relaxation stops, often at its first step in the second functional, once it is predicted to gain under 4 meV more in the first or 8 meV in the second, and that gain is counted. One that runs out of steps may have up to 50 meV left. The size correction (after Kumagai and Oba) uses a static permittivity of 7.8 to 8.6 by axis.", "The remaining notes are on the crystal's structure and ground state.", "The gap in r²SCAN+rVV10 is typically 20 to 30% too narrow, by our tests."], "caution": "Some of these results are doubtful; see the notes after them.", "structure": {"cell": {"a": 5.784, "c": 9.17}, "sites": [["Si", "4a", 0, 0, 0], ["Se", "8d", 0.2334, 0.25, 0.125]], "relaxed_in": "r²SCAN+rVV10", "starting_structure": "a calculated one from the Alexandria database"}, "values": {"host_band_gap_eV": 3.69, "stable_charges": [2, 1, 0, -1, -2], "transition_levels": [{"charges": "+2/+1", "above_valence_band_eV": 0.83, "below_conduction_band_eV": 2.87}, {"charges": "+1/0", "above_valence_band_eV": 1.09, "below_conduction_band_eV": 2.61}, {"charges": "0/-1", "above_valence_band_eV": 2.17, "below_conduction_band_eV": 1.53}, {"charges": "-1/-2", "above_valence_band_eV": 3.4, "below_conduction_band_eV": 0.29}]}, "ground_state": {"method": "r²SCAN+rVV10", "program": "our DFT code", "energy_above_hull_meV_per_atom": 0, "magnetic_order": "none"}, "notes_on_the_results": {"notes": ["VASP then ran DD-RSH-CAM on five of the defect's structures and on the perfect cell, with the atoms held. Those are the states that were stable in r²SCAN or might become so, and the hybrid hasn't tested any other charge. The valence-band top is the perfect cell's highest level, moved by r²SCAN's step from its k-point to the true top, and the gap of 3.7 eV is DD-RSH-CAM's by our DFT code. DD-RSH-CAM's share of exact exchange falls from 100% at short range to 17% at long range, which is the inverse of the crystal's electronic permittivity, and is half way between at 0.4 Å.", "As the Fermi level rises through the gap, the defect's charge goes from +2 to +1, then 0, then −1, then −2. (+2/+1) lies 0.83 eV above the valence-band top and 2.87 eV below the conduction-band bottom. (+1/0) lies 1.09 eV above the valence-band top and 2.61 eV below the conduction-band bottom. (0/−1) lies 2.17 eV above the valence-band top and 1.53 eV below the conduction-band bottom. (−1/−2) lies 3.40 eV above the valence-band top and 0.29 eV below the conduction-band bottom.", "Counting from the valence-band top, the study from r²SCAN+rVV10's energies, in HSE06's gap of 3.3 eV, has (+2/+1) at 0.42 eV; (+1/0) at 0.86 eV; (0/−1) at 1.77 eV; (−1/−2) at 2.95 eV. That puts (+2/+1) 2.85 eV, (+1/0) 2.42 eV, (0/−1) 1.51 eV and (−1/−2) 0.32 eV below HSE06's conduction-band bottom.", "At a charge of −2, it has 2 Si at 2.24 Å, where Se had 2 Si at 2.29 Å, and lies 0.3 Å off the site. At a charge of −1, with one unpaired electron and 61% of the atoms' spin on one Si, it has 2 Si at 2.31 Å, where Se had 2 Si at 2.29 Å, and lies 0.4 Å off the site. At a charge of 0, it has 2 Si at 2.39 to 2.46 Å, where Se had 2 Si at 2.29 Å, and lies 0.6 Å off the site. At a charge of +1, with one unpaired electron and 51% of the atoms' spin on one Si, it has 2 Si at 2.39 to 2.51 Å and 1 Se at 2.62 Å, where Se had 2 Si at 2.29 Å, and lies 0.5 Å off the site, and one Se atom has moved 0.9 Å towards the defect's site. At a charge of +2, it has 5 Se at 2.50 to 3.02 Å, where Se had 2 Si at 2.29 Å (of which 2 Si are now 3.32 to 3.81 Å away), and lies 2.0 Å off the site, and 2 Se atoms have moved 0.6 to 0.7 Å towards the defect's site.", "That near the conduction-band bottom, and at so high a charge, (−1/−2) may not lie in the gap at all, given the error of the correction for the cell's size.", "At a charge of +2 it has moved so far that it is really an interstitial beside a vacancy. Only the nearest neighbours are listed, so longer bonds may be left out.", "Another form of this crystal is 4 meV per atom lower, so this one may be unstable to a distortion that this supercell can't hold."], "on_the_method": {"known_error": "This sort of defect wasn't checked systematically, but donors' levels deeper than 0.1 eV were 0.4 eV from measured ones on average, and anion vacancies' 0.2 eV."}}, "run_times": {"this_property": ["Our DFT code, r²SCAN DFPT permittivity and Born charges with their ground state (6 atoms, 5×5×5 k-mesh, further k-points of its own for the field's response): 22 s on 4 vCPUs (Intel Xeon).", "Our DFT code, RPA@r²SCAN dielectric matrix at one q-point with its ground state (6 atoms, 4 k-points, 640 empty bands, 150 eV screening cutoff): 15 s on 16 vCPUs (Intel Xeon).", "Our DFT code, DD-RSH-CAM single point (6 atoms, 75 k-points): 30 s on 16 vCPUs (Intel Xeon).", "Our DFT code, DD-RSH-CAM's screened stand-in single point with band energies (6 atoms, 75 k-points, bands at 4 k-points): 40 s on 16 vCPUs (Intel Xeon).", "Our DFT code, r²SCAN single point, 2 runs (6 atoms): 6 s (75 k-points) and 8 s (245 k-points) on 4 vCPUs (AMD EPYC).", "Our DFT code, r²SCAN single point with band energies, 3 runs (6 atoms, 75 k-points): from 7 s (bands at 17 k-points) to 12 s (bands at 60 k-points) on 4 vCPUs (AMD EPYC), summing to 27 s.", "Our DFT code, HSE06 single point with band energies (6 atoms, 75 k-points, bands at 4 k-points): 46 s on 16 vCPUs (Intel Xeon).", "Our DFT code, r²SCAN single point with band energies (6 atoms, 5×5×5 k-mesh, bands at 4 k-points): 12 s on 4 vCPUs (Intel Xeon).", "Our DFT code, r²SCAN DFPT Γ-point phonons, permittivity and Born charges with their ground state (6 atoms, 5×5×5 k-mesh, further k-points of its own for the field's response): 9 s on 16 vCPUs (AMD EPYC).", "pydefect, finite-size charge corrections, 20 runs: 2 to 3 s each on 4 vCPUs, summing to 48 s.", "Its runs, timed or not, include those on the perfect crystal, and the semilocal search for the defect's structures."]}}